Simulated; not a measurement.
{"formula": "BiInO3", "space_group": "Pnma", "property": "Raman spectrum", "method": {"name": "harmonic modes at Γ, from force constants, Born charges and Raman tensors by perturbation theory in r²SCAN, with Placzek's formula for a powder's areas at 532 nm and 300 K, off resonance", "program": "The DFT code, with our own scripts for the modes, their symmetries and their areas", "known_error": "In our tests on 40 insulators, half of 110 measured Raman lines were met within 1.4%, and nine in ten within 7%; the line of largest area was the one that is measured strongest in 8 of 10 crystals (whose spectra we took from memory), and no efficiency was set against a measured one."}, "notes": ["Strongest means of largest area. Widths aren't calculated, and a narrow line may stand taller.", "Only a few kinds of bond are examined in naming a mode's motion, so it may also stretch others.", "The vibrations are calculated without spin–orbit coupling, which can shift them with such heavy atoms.", "The remaining notes are on the crystal's structure and ground state.", "A real form can lie above another if it is made at high pressure or temperature. DFT can also misrank two forms, as r²SCAN puts rutile above anatase, and hcp Co above bcc.", "With spin–orbit coupling a gap in r²SCAN is usually too narrow, so it needn't be nearer the real one than the gap without."], "caution": "Some of these results are doubtful; see the notes after them.", "structure": {"cell": {"a": 6.038, "b": 8.125, "c": 5.6}, "sites": [["Bi", "4c", 0.0409, 0.25, 0.4881], ["In", "4a", 0, 0, 0], ["O", "4c", 0.4548, 0.25, 0.6327], ["O", "8d", 0.1842, 0.5576, 0.6701]], "relaxed_in": "r²SCAN", "starting_structure": "a calculated one from the Materials Project"}, "values": {"lines_allowed_by_symmetry": 24, "strongest_line_cm-1": 423, "strongest_line_percent_of_area": 29, "strongest_line_efficiency_1e-9_per_cm_per_sr": 580, "total_efficiency_1e-9_per_cm_per_sr": 2000, "lines": [{"frequency_cm-1": 65, "symmetry": "B3g", "area_percent_of_strongest": "<1", "kinetic_energy_and_motion": "Bi 84%, O 16%"}, {"frequency_cm-1": 83, "symmetry": "Ag", "area_percent_of_strongest": 76, "kinetic_energy_and_motion": "Bi 98%"}, {"frequency_cm-1": 89, "symmetry": "B2g", "area_percent_of_strongest": 14, "kinetic_energy_and_motion": "Bi 97%"}, {"frequency_cm-1": 105, "symmetry": "B1g", "area_percent_of_strongest": 14, "kinetic_energy_and_motion": "Bi 85%, O 15%"}, {"frequency_cm-1": 111, "symmetry": "B2g", "area_percent_of_strongest": "<1", "kinetic_energy_and_motion": "Bi 97%"}, {"frequency_cm-1": 116, "symmetry": "Ag", "area_percent_of_strongest": 19, "kinetic_energy_and_motion": "Bi 94%"}, {"frequency_cm-1": 214, "symmetry": "B1g", "area_percent_of_strongest": 2, "kinetic_energy_and_motion": "O 89%"}, {"frequency_cm-1": 229, "symmetry": "Ag", "area_percent_of_strongest": 36, "kinetic_energy_and_motion": "O 99%"}, {"frequency_cm-1": 230, "symmetry": "B3g", "area_percent_of_strongest": "<1", "kinetic_energy_and_motion": "O 85%"}, {"frequency_cm-1": 255, "symmetry": "Ag", "area_percent_of_strongest": 4, "kinetic_energy_and_motion": "O 97%"}, {"frequency_cm-1": 256, "symmetry": "B2g", "area_percent_of_strongest": 22, "kinetic_energy_and_motion": "O 100%"}, {"frequency_cm-1": 281, "symmetry": "B2g", "area_percent_of_strongest": 1, "kinetic_energy_and_motion": "O 98%"}, {"frequency_cm-1": 324, "symmetry": "B1g", "area_percent_of_strongest": 3, "kinetic_energy_and_motion": "O 98%; stretches In–O"}, {"frequency_cm-1": 339, "symmetry": "Ag", "area_percent_of_strongest": 26, "kinetic_energy_and_motion": "O 100%; stretches In–O"}, {"frequency_cm-1": 371, "symmetry": "B2g", "area_percent_of_strongest": 8, "kinetic_energy_and_motion": "O 98%; stretches Bi–O"}, {"frequency_cm-1": 379, "symmetry": "B1g", "area_percent_of_strongest": 1, "kinetic_energy_and_motion": "O 99%; stretches In–O"}, {"frequency_cm-1": 384, "symmetry": "B3g", "area_percent_of_strongest": 1, "kinetic_energy_and_motion": "O 100%; stretches In–O"}, {"frequency_cm-1": 405, "symmetry": "B3g", "area_percent_of_strongest": 6, "kinetic_energy_and_motion": "O 99%; stretches Bi–O and In–O"}, {"frequency_cm-1": 414, "symmetry": "Ag", "area_percent_of_strongest": 5, "kinetic_energy_and_motion": "O 98%; stretches Bi–O"}, {"frequency_cm-1": 423, "symmetry": "Ag", "area_percent_of_strongest": 100, "kinetic_energy_and_motion": "O 99%; stretches Bi–O and In–O"}, {"frequency_cm-1": 496, "symmetry": "B2g", "area_percent_of_strongest": 1, "kinetic_energy_and_motion": "O 99%; stretches Bi–O"}, {"frequency_cm-1": 546, "symmetry": "B2g", "area_percent_of_strongest": "<1", "kinetic_energy_and_motion": "O 100%; stretches In–O"}, {"frequency_cm-1": 550, "symmetry": "B1g", "area_percent_of_strongest": "<1", "kinetic_energy_and_motion": "O 98%; stretches In–O"}, {"frequency_cm-1": 566, "symmetry": "B3g", "area_percent_of_strongest": "<1", "kinetic_energy_and_motion": "O 100%; stretches In–O"}], "optical_modes_by_where_symmetry_allows_them": {"Raman": "7Ag + 5B1g + 7B2g + 5B3g", "infrared": "9B1u + 7B2u + 9B3u", "neither Raman nor infrared": "8Au"}, "mean_electronic_permittivity": 5.7}, "ground_state": {"method": "r²SCAN", "program": "dft", "energy_above_hull_meV_per_atom": 36, "magnetic_order": "none"}, "notes_on_the_results": {"notes": ["The line at 83 cm⁻¹ is 76% as strong as the strongest, so the calculation's error could make them change places.", "In the vibration at 423 cm⁻¹, with the largest move of an atom taken as 0.1 Å, the first-order changes of length include −0.04 to +0.09 Å for In–O (2.18 to 2.21 Å long, and changing most at 2.18) and −0.09 to −0.07 Å for Bi–O (2.19 to 2.25 Å long, and changing most at 2.25).", "For the three strongest lines, the sites with at least 15% of the kinetic energy are: O2 (81%) and O1 (18%) in the Ag line at 423 cm⁻¹; Bi (98%) in the Ag line at 83 cm⁻¹; O1 (69%) and O2 (30%) in the Ag line at 229 cm⁻¹. An element's sites are numbered in the structure's order.", "A separate calculation of its harmonic spectrum, by frozen waves, found no imaginary mode at its own wavevectors.", "The remaining notes are on the crystal's structure and ground state.", "Another structure of this formula, one from the Materials Project in space group Pna2_1, lies 8 meV per atom below the crystal.", "Without spin–orbit coupling, a wide gap in r²SCAN of an oxide of Bi is typically within about 10% of the measured edge of absorption."]}, "run_times": {"this_property": ["r²SCAN DFPT Γ-point phonons, permittivity and Born charges with their ground state (20 atoms, 36 k-points, further k-points of its own for the field's response): 50 s on 16 vCPUs (AMD EPYC).", "r²SCAN DFPT Γ-point phonons with their ground state (20 atoms, 144 k-points): 83 s on 16 vCPUs (AMD EPYC).", "r²SCAN DFPT Raman tensors and χ⁽²⁾ with their ground state (20 atoms, 18 k-points, 48-point k-mesh for the density and further k-points of its own for the field's response): 70 s on 16 vCPUs (AMD EPYC).", "Together these used 54 vCPU-minutes."]}}